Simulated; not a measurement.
{"formula": "SnTe", "space_group": "Fm-3m", "property": "dilute substitutional solute", "of": {"solute": "Si"}, "method": {"name": "r²SCAN+rVV10 supercell, relaxed in a fixed cell and corrected for its strain", "program": "dft", "known_error": "In pure non-magnetic metals, plain r²SCAN missed 22 measured heats of solution by 0.13 eV on average and up to 0.5, 32 changes of volume by 0.6 Å³ and up to 3.8, with transition metals' the worst, and 18 bindings with a vacancy by 0.07 eV and up to 0.2, and all three heats at saturation were 0.3 to 0.7 eV too high; no compound was checked."}, "notes": ["One atom of Si took the place of one of Sn or Te in a supercell of 64 atoms that repeats every 12.7 Å, and the atoms were relaxed in the fixed cell. Each of two unlike sites was calculated.", "The values leave out spin–orbit coupling.", "The remaining notes are on the crystal's structure and ground state.", "The ground state's two gaps alone don't show whether spin–orbit coupling has inverted the bands."], "caution": "Some of these results are doubtful; see the notes after them.", "values": {"heat_of_solution_from_its_element_eV": null, "heat_of_solution_at_saturation_eV": null, "change_of_volume_Å3_per_solute_atom": null, "strongest_binding_with_a_neighbouring_vacancy_that_is_not_rare_at_that_chemical_potential_eV": null}, "structure": {"cell": {"a": 6.328}, "sites": [["Sn", "4a", 0, 0, 0], ["Te", "4b", 0.5, 0.5, 0.5]], "relaxed_in": "r²SCAN+rVV10", "starting_structure": "a measured one from the Crystallography Open Database"}, "ground_state": {"method": "r²SCAN+rVV10", "program": "dft", "energy_above_hull_meV_per_atom": 0, "magnetic_order": "none"}, "notes_on_the_results": {"notes": ["With the Si on Te, a check fails. It seems to shift the Fermi level of so small a supercell, which can make its energy far too high. With a lone vacancy of Sn, a check fails. It seems to shift the Fermi level of so small a supercell, which can make its energy far too high. So the numbers below are only as calculated, and none counts as a value.", "Its heat of solution on Sn is 0.77 eV, counted from Si (space group Fd-3m). That is for the growth of the host that favours the solute most, with a chemical potential, counted from the element at 0 K, of −0.49 eV for Sn, in equilibrium with solid Sn₄Te₅ (structure by analogy). The heat would be 1.30 eV on Te, in the growth that favours each. So those differences needn't be site preferences. The Si prefers the site of Sn to that of Te by 1.02 eV where the host is grown poorest in Sn, and the site of Sn to that of Te by 0.03 eV where it is poorest in Te. At saturation the heat on Sn is 0.90 eV, with chemical potentials, counted from the elements at 0 K, of 0.00 eV for Si and −0.37 eV for Sn, in equilibrium with elemental Si and solid SnSiTe₃ from OQMD. That heat depends on how stable solid SnSiTe₃ really is, for which only a predicted structure was used. The higher the heat at saturation, the less dissolves.", "With the Si on Sn, relaxing moves the nearest atoms: 6 Te by between 0.23 Å inwards and 0.03 Å outwards. The Si ends 0.30 Å off the site, and as nearest neighbours has 6 Te at 2.78 to 3.38 Å. By the cell's stress and the host's bulk modulus, each atom of Si would shrink the crystal by 8.5 Å³, or 27% of a mean atom's volume. The solute is set against the supercell relaxed without it, which lies 0.04 eV under the undistorted crystal. This state has no moments, and no run started with one on the solute.", "Its binding energy with a vacancy of Sn at 4.47 Å is −0.03 eV, which is too little to tell from none. There the Si, which is on Sn, moves 0.40 Å towards the empty site. With other neighbours it is 0.00 eV for Te at 3.16 Å. Each is counted from the solute and the vacancy in cells of their own, with every cell corrected for its strain. A lone vacancy takes 0.13 eV on Sn and 2.00 eV on Te, in the growth for which the heat of solution is given. A kind that takes over 0.3 eV more than the cheapest is rare, and its binding doesn't count.", "No site between the atoms was calculated. Each cell was relaxed again after the Si, or a lone vacancy's neighbour, had been pushed 0.3 Å off its place, so that no symmetry could hold it. That lowered the cell's energy by 0.18 eV for the lone Si on Sn, 0.29 eV for the pair with a vacancy of Te at 3.16 Å and 0.32 eV for the lone vacancy of Te, and the results above are for those forms. A lower form may still have been missed. Zero-point motion and the entropy of vibrations are left out.", "Only the neutral solute was calculated. The host's bands only touch or overlap slightly, so the real crystal may have a gap, and a charged solute may then cost less.", "The remaining notes are on the crystal's structure and ground state.", "The ground state's bands, in r²SCAN+rVV10, touch or overlap only slightly, and that functional can close a real gap."]}, "run_times": {"this_property": ["Choice of a supercell: 4 s on 16 vCPUs (AMD EPYC).", "r²SCAN+rVV10 single point (2 atoms, 864 k-points): 3 s on 4 vCPUs (Intel Xeon 6975P-C).", "r²SCAN+rVV10 single point, 2 runs (2 atoms, 864 k-points): 5 to 7 s each on 4 vCPUs (AMD EPYC).", "r²SCAN+rVV10 single point, 29 runs: from 27 s (63 atoms, 3×3×3 k-mesh) to 2.1 min (64 atoms, 3×3×3 k-mesh) on 16 vCPUs (AMD EPYC), summing to 36 min.", "r²SCAN+rVV10 relaxation in a fixed cell, 23 runs (2×2×2 k-mesh): from 17 s (63 atoms, 4 steps) to 3.2 min (63 atoms, 11 steps) on 16 vCPUs (AMD EPYC), summing to 24 min.", "Together these used 16 vCPU-hours.", "Its runs, timed or not, include those on the perfect crystal, but not any shared ones behind its elements' energies and its competing phases."]}}